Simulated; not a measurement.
{"formula": "NiRhSn4", "space_group": "P4/mmm", "property": "Bader charges", "method": {"name": "r²SCAN, with Bader's analysis of the density", "program": "our DFT code", "known_error": "In our tests on over 100 crystals, our DFT code's and VASP's mean charges of an element differed by 0.01 e in the median, and by about 0.3 e at most, in perchlorates, where our DFT code's match a calculation with all the electrons."}, "notes": ["A Bader charge is not an oxidation state: in a salt it's usually smaller, and in an alloy it also counts how the atoms share the space.", "Our own script averages the atoms' charges, and gives any maximum of the density on a bond between two like atoms of a non-metal or metalloid to those atoms.", "Electrons between the atoms, as in an electride, count as an atom's unless the density has a maximum there.", "The values leave out spin–orbit coupling."], "structure": {"cell": {"a": 4.445, "c": 6.259}, "sites": [["Ni", "1a", 0, 0, 0], ["Rh", "1d", 0.5, 0.5, 0.5], ["Sn", "4i", 0, 0.5, 0.2446]], "relaxed_in": "r²SCAN", "starting_structure": "a calculated one from the Alexandria database"}, "values": {"mean_charges_e": {"Ni": -0.54, "Rh": -0.96, "Sn": 0.38}, "mean_basin_volumes_Å3": {"Ni": 15.4, "Rh": 20.6, "Sn": 21.9}}, "ground_state": {"method": "r²SCAN", "program": "our DFT code", "energy_above_hull_meV_per_atom": 0, "magnetic_order": "none"}, "run_times": {"this_property": ["Our DFT code, r²SCAN single point with Bader charges (6 atoms, 720 k-points): 21 s on 4 vCPUs (AMD EPYC)."]}}